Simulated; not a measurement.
{"material": "amorphous SiO₂/largely crystalline HfO₂ with an oxide layer of 50% Be and 50% C, at 3.6×10¹⁴ cations/cm²", "family": "thinner and thicker dipole layers between amorphous silica and largely crystalline hafnia", "design": {"dopant": "Be", "codopant": "C", "share": 50, "cations": 4}, "added_cations_1e14_per_cm2": {"Be": 1.81, "C": 1.81}, "method": "Learned potentials made this structure. NEP89 quenched the two films, and PET-MAD relaxed them, and then, with every mass set to 25 u, melted the middle of the stack at 5000 K, held it at 3200 K for 4.5 ps, cooled it to 1400 K in 9 ps and then to 100 K, and relaxed it. r²SCAN at 500 eV (PAW, Γ point, dipole correction) then relaxed it for up to 12 steps, towards 0.12 eV/Å. Atoms tagged 0 stayed where the potentials put them, and those tagged 2 moved as one body. The undoped stacks' and crystalline oxides' values were calculated beforehand in the DFT code, with the same PAW files. A threshold shift is the vacuum step of a blank, which is the same stack with a layer of HfO₂, less this stack's. In trials with C alone, at eight cations a cell, no chain of bonds joined the silica to the hafnia in 12 of 16 cells. The shift of such a cell is that of two separate faces with the oxide between them, and not of a bonded gate stack. About half of the carbon was free CO₂. The blank's layer has as many cations as this one. What HSE06 adds to the blank is taken from a blank with eight. No cell was tested for whether bonds still join the silica to the hafnia.", "check_against_measurements": "At this dose the method failed its check. With La, Al and Y, mean shifts from the blank were 0.165 V off, where predicting no shift gives 0.166, though the three came out in the measured order. From the stack with no layer, which wasn't the check's zero, they were 0.05 V off. The measured values were interpolated or scaled from other doses, and the other elements and quantities are unchecked at this one. No measured shift was compared for Be. No measured shift was compared for C.", "limits": "There is no silicon channel, gate metal or fixed charge, and the layer was put at the interface by hand. The potentials have no explicit long-range electrostatics. PET-MAD's energies favour large dipoles more than r²SCAN's do, so it probably exaggerates differences between layers. The slab's free faces can set its gap. The melt's height is fixed by an assumed volume for each oxide, which the added thickness mostly repeats.", "note": "This is one small glass. Its step scatters from glass to glass by 0.6 to 1.2 V, depending on the layer, so only the mean of many is a prediction. A state's shares are as the DFT code divides it among the atoms, and another division would give other shares.", "zero_of_the_shifts": "The blank only adds HfO₂ to HfO₂, which should shift nothing, yet its vacuum step lies 0.21 ± 0.05 V from that of the stack with no layer, for an unknown cause. So the zero of these shifts is unsure by about that much, and those from the blank were mostly more negative than the measured ones. This layer's mean shift is negative from the blank and positive from the stack with no layer, so the calculation doesn't show which way it moves a threshold.", "threshold_shift_of_all_cells_V": {"mean": -0.078, "standard_error": 0.097, "cells": 120, "mean_from_the_stack_with_no_layer": 0.145}, "r2SCAN": {"vacuum_step_hafnia_less_silica_eV": 0.073, "slab_gap_eV": 2.138, "highest_filled_state_shares": {"O": 0.93, "Si": 0.0, "Hf": 0.03, "Be": 0.04, "C": 0.0}, "lowest_empty_state_shares": {"O": 0.52, "Si": 0.48, "Hf": 0.0, "Be": 0.0, "C": 0.0}, "threshold_shift_V": -1.745, "largest_force_left_eV_per_angstrom": 0.434, "dopants": {"Be": {"effective_coordination_number": 2.97, "oxygen_bond_angstrom": 1.566, "share_of_its_oxygens_on_Si": 0.4, "share_of_its_oxygens_on_Hf": 0.6}, "C": {"effective_coordination_number": 2.79, "oxygen_bond_angstrom": 1.269, "share_of_its_oxygens_on_Si": 0.5, "share_of_its_oxygens_on_Hf": 0.17}}, "Si_O_Si_bridges": 42, "oxygens_on_one_Si": 11, "O_O_bonds": 0}, "structure_from_the_learned_potentials": {"cell_angstrom": [10.5, 10.5, 28.0], "elements": "O Si O O O O O O O O O O O Si Si Si O O Si Si O O O O Si Si O Si Si O Si O Si O O O O Si O Si Si O O O Si O O O O O Si O O O O O O O Si O Si O Si O O Si Si Si Si O O O Hf O O Hf Hf O O O O O O O O O O O O Hf O O O Hf O Hf O O O O O O Hf O Hf O O Hf Hf Hf O O Hf O O O Hf Hf O O O O Hf O Hf Hf O Hf O Hf O Hf O O Hf Hf O O O Hf O O O Hf O Be O C O Be O C O O", "tags": "0110011100010000110011011111000110010011100000101001011000011110001100111112112222211121222111121121222111221121222211221121212211222112221112121111111111", "positions_angstrom": [[9.02, 7.674, 6.264], [5.392, 9.005, 15.215], [0.965, 7.472, 10.808], [6.569, 7.898, 8.874], [5.704, 0.952, 7.916], [9.049, 0.816, 12.308], [4.119, 5.675, 12.862], [2.922, 1.574, 9.965], [7.184, 9.766, 6.326], [5.627, 4.313, 5.698], [6.888, 3.154, 7.583], [7.267, 9.937, 10.612], [9.786, 10.264, 6.224], [10.114, 6.482, 6.602], [3.222, 9.884, 6.544], [6.782, 3.162, 5.954], [8.181, 6.445, 13.369], [7.922, 9.026, 12.988], [4.653, 4.762, 6.964], [9.652, 3.538, 6.239], [5.714, 5.937, 10.538], [1.796, 5.14, 10.568], [3.261, 10.345, 8.096], [5.427, 2.491, 9.982], [4.757, 6.528, 11.737], [2.206, 6.67, 10.149], [9.604, 9.202, 10.909], [7.119, 7.664, 13.374], [9.175, 4.836, 8.861], [6.327, 1.685, 5.464], [5.993, 0.391, 6.392], [3.575, 7.222, 10.809], [0.705, 8.994, 11.177], [0.166, 2.249, 6.097], [3.303, 5.57, 6.539], [10.486, 5.307, 12.673], [5.41, 5.811, 7.93], [2.508, 6.942, 6.956], [1.67, 9.86, 10.269], [4.117, 2.128, 10.987], [7.557, 9.029, 9.374], [2.224, 7.022, 8.549], [3.272, 8.268, 6.464], [9.987, 6.098, 8.194], [8.67, 9.215, 6.755], [1.891, 0.118, 5.923], [5.851, 7.58, 12.402], [4.352, 3.371, 7.8], [4.652, 0.892, 11.952], [10.084, 5.055, 5.792], [0.534, 0.724, 6.626], [9.789, 4.44, 10.277], [1.067, 7.062, 6.245], [3.04, 4.02, 14.616], [6.056, 3.91, 13.787], [8.748, 9.251, 8.376], [8.274, 3.358, 5.383], [9.363, 3.619, 7.822], [5.638, 2.512, 8.389], [3.717, 3.291, 11.954], [5.134, 0.992, 13.499], [3.532, 6.196, 18.788], [0.514, 4.487, 11.348], [4.597, 10.316, 5.824], [0.81, 0.624, 8.256], [6.348, 6.304, 9.13], [8.466, 9.946, 11.816], [9.777, 6.336, 13.673], [2.168, 0.381, 9.146], [7.698, 5.417, 9.125], [5.51, 9.979, 13.963], [0.645, 3.01, 11.968], [0.115, 7.358, 16.833], [10.456, 0.797, 18.142], [7.448, 0.834, 18.52], [1.954, 0.837, 22.185], [1.793, 10.152, 18.415], [2.205, 6.169, 16.527], [3.703, 7.236, 22.616], [3.703, 10.043, 22.557], [7.202, 10.045, 22.565], [7.205, 1.986, 22.615], [3.704, 4.794, 22.562], [5.984, 9.496, 16.662], [7.134, 4.078, 18.906], [3.631, 3.658, 19.02], [8.944, 4.84, 20.609], [5.56, 6.729, 17.473], [8.952, 7.562, 20.801], [8.953, 0.84, 22.187], [5.452, 10.088, 20.603], [4.799, 1.422, 17.558], [1.903, 3.735, 16.773], [5.669, 0.031, 18.451], [0.161, 8.918, 19.04], [1.954, 6.088, 22.189], [9.064, 8.798, 16.866], [4.857, 4.048, 16.722], [8.943, 10.089, 20.603], [2.222, 1.178, 17.167], [7.202, 4.796, 22.57], [5.453, 4.84, 20.608], [5.455, 0.839, 22.188], [8.202, 3.31, 13.585], [7.248, 7.726, 17.132], [3.746, 9.195, 18.729], [3.703, 1.984, 22.615], [0.204, 3.425, 21.089], [0.379, 2.338, 16.917], [1.98, 4.914, 18.499], [1.951, 4.836, 20.606], [9.252, 3.44, 16.878], [3.706, 8.674, 21.086], [1.954, 2.31, 20.797], [5.454, 7.561, 20.803], [1.951, 10.085, 20.602], [9.884, 2.29, 13.305], [9.03, 4.638, 18.382], [0.201, 10.044, 22.554], [0.204, 7.236, 22.615], [0.741, 8.903, 14.883], [1.752, 8.597, 17.177], [0.204, 8.673, 21.085], [4.162, 1.552, 14.614], [7.204, 3.43, 21.092], [8.95, 10.063, 18.515], [7.205, 7.238, 22.617], [3.704, 3.425, 21.088], [0.315, 3.551, 18.96], [5.249, 4.851, 18.429], [0.205, 1.985, 22.614], [8.952, 6.09, 22.192], [5.456, 2.312, 20.803], [0.263, 6.062, 18.345], [3.544, 7.569, 17.292], [5.455, 6.089, 22.193], [8.954, 2.313, 20.801], [0.202, 4.794, 22.56], [4.029, 8.26, 15.456], [3.686, 2.52, 16.268], [7.226, 8.713, 18.905], [1.954, 7.559, 20.799], [10.331, 7.814, 13.142], [7.203, 8.679, 21.089], [0.175, 1.847, 14.987], [3.753, 4.224, 13.228], [8.49, 6.259, 17.312], [6.903, 3.067, 13.648], [6.635, 7.87, 14.941], [2.374, 4.85, 15.659], [6.635, 1.747, 13.529], [0.575, 8.748, 13.7], [10.216, 6.239, 15.191], [1.086, 9.517, 12.736]]}, "structure_after_r2SCAN": {"cell_angstrom": [10.5, 10.5, 28.0], "elements": "O Si O O O O O O O O O O O Si Si Si O O Si Si O O O O Si Si O Si Si O Si O Si O O O O Si O Si Si O O O Si O O O O O Si O O O O O O O Si O Si O Si O O Si Si Si Si O O O Hf O O Hf Hf O O O O O O O O O O O O Hf O O O Hf O Hf O O O O O O Hf O Hf O O Hf Hf Hf O O Hf O O O Hf Hf O O O O Hf O Hf Hf O Hf O Hf O Hf O O Hf Hf O O O Hf O O O Hf O Be O C O Be O C O O", "tags": "0110011100010000110011011111000110010011100000101001011000011110001100111112112222211121222111121121222111221121222211221121212211222112221112121111111111", "positions_angstrom": [[9.02, 7.674, 6.264], [5.109, 8.862, 14.974], [0.822, 7.518, 10.594], [6.569, 7.898, 8.874], [5.704, 0.952, 7.916], [8.938, 0.891, 12.208], [4.165, 5.701, 12.849], [2.884, 1.647, 9.852], [7.184, 9.766, 6.326], [5.627, 4.313, 5.698], [6.888, 3.154, 7.583], [7.166, 9.973, 10.589], [9.786, 10.264, 6.224], [10.114, 6.482, 6.602], [3.222, 9.884, 6.544], [6.782, 3.162, 5.954], [8.085, 6.429, 13.181], [7.908, 9.031, 12.979], [4.653, 4.762, 6.964], [9.652, 3.538, 6.239], [5.613, 5.888, 10.473], [1.723, 5.184, 10.65], [3.261, 10.345, 8.096], [5.431, 2.493, 9.973], [4.713, 6.544, 11.677], [2.129, 6.687, 10.145], [9.434, 9.178, 10.844], [7.046, 7.667, 13.24], [9.175, 4.836, 8.861], [6.327, 1.685, 5.464], [5.993, 0.391, 6.392], [3.472, 7.246, 10.835], [0.568, 9.003, 11.072], [0.166, 2.249, 6.097], [3.303, 5.57, 6.539], [10.273, 4.92, 12.767], [5.41, 5.811, 7.93], [2.508, 6.942, 6.956], [1.605, 9.93, 10.31], [4.057, 2.164, 10.906], [7.606, 8.993, 9.433], [2.224, 7.022, 8.549], [3.272, 8.268, 6.464], [9.987, 6.098, 8.194], [8.67, 9.215, 6.755], [1.891, 0.118, 5.923], [5.848, 7.642, 12.181], [4.352, 3.371, 7.8], [4.464, 0.857, 11.815], [10.084, 5.055, 5.792], [0.534, 0.724, 6.626], [9.76, 4.454, 10.281], [1.067, 7.062, 6.245], [2.91, 3.962, 14.432], [5.738, 3.78, 13.659], [8.748, 9.251, 8.376], [8.274, 3.358, 5.383], [9.363, 3.619, 7.822], [5.638, 2.512, 8.389], [3.678, 3.354, 11.838], [4.916, 0.884, 13.366], [3.246, 6.119, 18.576], [0.494, 4.369, 11.333], [4.597, 10.316, 5.824], [0.81, 0.624, 8.256], [6.348, 6.304, 9.13], [8.343, 10.009, 11.798], [9.625, 6.153, 13.63], [2.168, 0.381, 9.146], [7.698, 5.417, 9.125], [5.303, 9.856, 13.747], [0.626, 2.85, 11.788], [-0.236, 7.374, 16.774], [10.152, 0.698, 17.946], [7.1, 0.746, 18.226], [1.632, 0.725, 21.924], [1.495, 10.042, 18.159], [2.007, 6.036, 16.314], [3.381, 7.124, 22.356], [3.381, 9.931, 22.297], [6.88, 9.933, 22.304], [6.883, 1.874, 22.355], [3.382, 4.682, 22.302], [5.602, 9.36, 16.446], [6.836, 3.96, 18.667], [3.315, 3.554, 18.744], [8.622, 4.728, 20.348], [5.262, 6.579, 17.201], [8.63, 7.45, 20.541], [8.631, 0.728, 21.927], [5.13, 9.976, 20.343], [4.399, 1.278, 17.411], [1.62, 3.629, 16.518], [5.33, -0.096, 18.235], [-0.175, 8.756, 18.72], [1.632, 5.976, 21.929], [8.682, 8.752, 16.632], [4.675, 3.843, 16.51], [8.62, 9.977, 20.342], [1.884, 1.059, 16.916], [6.879, 4.684, 22.31], [5.13, 4.728, 20.347], [5.133, 0.726, 21.928], [7.898, 3.283, 13.444], [6.923, 7.632, 16.933], [3.43, 9.074, 18.498], [3.381, 1.872, 22.354], [-0.118, 3.312, 20.829], [0.077, 2.273, 16.752], [1.704, 4.836, 18.249], [1.629, 4.724, 20.346], [8.925, 3.348, 16.628], [3.383, 8.562, 20.826], [1.632, 2.197, 20.537], [5.132, 7.449, 20.543], [1.629, 9.972, 20.341], [9.713, 2.447, 13.164], [8.722, 4.533, 18.142], [-0.121, 9.932, 22.294], [-0.118, 7.124, 22.354], [0.224, 8.832, 14.752], [1.487, 8.497, 16.909], [-0.118, 8.561, 20.824], [3.906, 1.386, 14.464], [6.882, 3.317, 20.831], [8.604, 10.016, 18.27], [6.883, 7.126, 22.357], [3.382, 3.313, 20.828], [0.021, 3.437, 18.684], [4.969, 4.729, 18.18], [-0.117, 1.873, 22.353], [8.63, 5.978, 21.932], [5.134, 2.2, 20.542], [-0.017, 5.958, 18.147], [3.282, 7.45, 17.042], [5.132, 5.977, 21.932], [8.632, 2.201, 20.54], [-0.12, 4.682, 22.3], [3.752, 8.094, 15.15], [3.392, 2.408, 16.08], [6.889, 8.633, 18.676], [1.631, 7.446, 20.539], [10.459, 7.445, 13.008], [6.881, 8.566, 20.828], [-0.054, 1.844, 14.779], [3.844, 4.203, 13.182], [8.185, 6.219, 17.213], [6.634, 2.969, 13.523], [6.414, 7.773, 14.75], [2.176, 4.746, 15.453], [6.41, 1.646, 13.427], [0.326, 8.566, 13.588], [9.912, 6.127, 15.17], [0.815, 9.408, 12.673]]}, "run_times": ["melt and quench of 2 cells with the learned potential PET-MAD, 64 runs (154 atoms): 2,190 to 4,213 s each on 4 vCPUs (AMD EPYC, Intel Xeon).", "r²SCAN relaxation, 121 runs (154 atoms): 111 to 4,008 s each on 16 vCPUs (AMD EPYC, Intel Xeon).", "HSE06 single point, 4 runs (154 atoms): 328 to 388 s each on 16 vCPUs (AMD EPYC)."]}